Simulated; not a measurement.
{"formula": "K3CrO4", "space_group": "Fmm2", "property": "Raman spectrum", "method": {"name": "harmonic modes at Γ, from force constants by displacements in r²SCAN+U", "program": "The DFT code, with our own scripts for the modes and their symmetries", "known_error": "In our tests on 11 magnets with a gap, ten of them with a U, half of 62 measured Raman lines were met within 1.2%, and nine in ten within 3.8%."}, "notes": ["Only a few kinds of bond are examined in naming a mode's motion, so it may also stretch others.", "Scattering by magnons is left out.", "The remaining notes are on the crystal's structure and ground state.", "r²SCAN+U can choose the wrong magnetic order, or give one to a crystal that really has none."], "caution": "The crystal's structure or ground state is in some doubt; see the notes after the results.", "structure": {"cell": {"a": 8.024, "b": 10.095, "c": 6.81}, "sites": [["K", "4a", 0, 0, 0], ["K", "8b", 0.25, 0.25, 0.156], ["Cr", "4a", 0, 0, 0.4997], ["O", "8c", 0, 0.1479, 0.3751], ["O", "8d", 0.1714, 0, 0.6464]], "relaxed_in": "r²SCAN+U (U = 1 eV on Cr)", "starting_structure": "a calculated one from the Materials Project"}, "values": {"lines_allowed_by_symmetry": 21, "strongest_line_cm-1": null, "strongest_line_percent_of_area": null, "strongest_line_efficiency_1e-9_per_cm_per_sr": null, "total_efficiency_1e-9_per_cm_per_sr": null, "lines": [{"frequency_cm-1": 73, "symmetry": "B2", "kinetic_energy_and_motion": "K 72%, O 18%"}, {"frequency_cm-1": 89, "symmetry": "A1", "kinetic_energy_and_motion": "K 81%"}, {"frequency_cm-1": 118, "symmetry": "B1", "kinetic_energy_and_motion": "K 64%, O 36%"}, {"frequency_cm-1": 130, "symmetry": "B1", "kinetic_energy_and_motion": "K 66%, O 21%"}, {"frequency_cm-1": 139, "symmetry": "B2", "kinetic_energy_and_motion": "K 77%, O 23%"}, {"frequency_cm-1": 141, "symmetry": "A2", "kinetic_energy_and_motion": "K 98%"}, {"frequency_cm-1": 153, "symmetry": "A1", "kinetic_energy_and_motion": "K 67%, O 25%"}, {"frequency_cm-1": 159, "symmetry": "B2", "kinetic_energy_and_motion": "K 50%, O 49%"}, {"frequency_cm-1": 170, "symmetry": "B1", "kinetic_energy_and_motion": "K 47%, O 45%"}, {"frequency_cm-1": 196, "symmetry": "B1", "kinetic_energy_and_motion": "K 72%, O 26%"}, {"frequency_cm-1": 230, "symmetry": "A2", "kinetic_energy_and_motion": "O 98%; turns CrO₄ groups"}, {"frequency_cm-1": 250, "symmetry": "B2", "kinetic_energy_and_motion": "K 50%, O 35%, Cr 15%"}, {"frequency_cm-1": 290, "symmetry": "A1", "kinetic_energy_and_motion": "O 98%; bends CrO₄ groups"}, {"frequency_cm-1": 308, "symmetry": "A2", "kinetic_energy_and_motion": "O 100%; bends CrO₄ groups"}, {"frequency_cm-1": 326, "symmetry": "A1", "kinetic_energy_and_motion": "O 65%, Cr 34%; bends CrO₄ groups"}, {"frequency_cm-1": 376, "symmetry": "B1", "kinetic_energy_and_motion": "O 77%, Cr 22%; bends CrO₄ groups"}, {"frequency_cm-1": 399, "symmetry": "B2", "kinetic_energy_and_motion": "O 84%, Cr 16%; bends CrO₄ groups"}, {"frequency_cm-1": 713, "symmetry": "A1", "kinetic_energy_and_motion": "O 76%, Cr 24%; stretches Cr–O antisymmetrically"}, {"frequency_cm-1": 773, "symmetry": "B2", "kinetic_energy_and_motion": "O 63%, Cr 37%; stretches Cr–O antisymmetrically"}, {"frequency_cm-1": 801, "symmetry": "B1", "kinetic_energy_and_motion": "O 68%, Cr 32%; stretches Cr–O antisymmetrically"}, {"frequency_cm-1": 809, "symmetry": "A1", "kinetic_energy_and_motion": "O 98%; stretches Cr–O symmetrically"}], "optical_modes_by_where_symmetry_allows_them": {"Raman": "3A2", "Raman and infrared": "6A1 + 6B1 + 6B2"}}, "ground_state": {"method": "r²SCAN+U", "program": "dft", "energy_above_hull_meV_per_atom": 43, "magnetic_order": "antiferromagnetic", "kind_of_order_is_decided_in_this_method": false}, "notes_on_the_results": {"notes": ["The lines' areas aren't calculated. The DFT code gives a magnet's only in a GGA, and in PBEsol without a U this one has no gap, or almost none.", "A separate calculation of its harmonic spectrum, by frozen waves, found no imaginary mode at its own wavevectors.", "The remaining notes are on the crystal's structure and ground state.", "The crystal's relaxation began in space group I-42m with 8 atoms in the primitive cell, and didn't keep that symmetry.", "The crystal lies 43 meV per atom above another structure of this formula, one from Alexandria in space group Pnma.", "The magnetic order is undecided, since the lowest states are too close to rank with confidence.", "The pattern of the opposed spins is in doubt, since the order that was lowest in rougher runs seems to lack a change of structure by which the ground state gained. The gap depends on the order: in r²SCAN+U and on the same k-points, another state, with a net moment of 1.0 μB per formula unit, has a gap that is 0.24 eV narrower.", "In our tests on oxides of tetravalent or pentavalent Cr, so narrow a gap in r²SCAN with a U was typically a quarter of HSE06's. So it may be several times too narrow, though the only one that we could set against measurement was too wide."]}, "run_times": {"this_property": ["r²SCAN+U finite-difference Γ-point phonons with their ground state (16 atoms, 96 k-points, spin-polarised): 4.6 min on 16 vCPUs (AMD EPYC).", "PBEsol single point (16 atoms, 45 k-points, spin-polarised): 18 s on 4 vCPUs (Intel Xeon).", "Together these used 75 vCPU-minutes."]}}